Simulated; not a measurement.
{"formula": "Th2Se5", "space_group": "Pbcn", "property": "the band gap in LAK, TASK, mTASK or HLE17, semilocal stand-ins for a hybrid", "method": {"name": "a meta-GGA made for gaps, starting from the crystal as relaxed in r²SCAN", "program": "VASP 6.6.1", "settings": {"functional": "TASK"}, "run_in": "TASK", "in_general": "Each meta-GGA is self-consistent on the ground state's structure and magnetic order, without spin–orbit coupling. Against measured gaps, our mean signed errors for s–p semiconductors and for insulators over 4.5 eV were: TASK +0.1 and −0.5 eV, mTASK +0.4 and +0.5, LAK −0.2 and −2.4, HLE17 −0.3 and −1.7, and r²SCAN −0.6 and −2.5. All were low for oxides with empty d shells, and TASK averaged −0.7 in oxides and fluorides. VASP gives the levels, and our own scripts find the band edges. Any check in GPAW calls Libxc through a wrapper of our own for LAK and HLE17, and makes some of its PAW files afresh."}, "values": {"band_gap_in_TASK_in_eV": 1.22, "excess_of_the_least_direct_gap_over_the_band_gap_in_TASK_in_eV": 0.03}, "structure": {"cell": {"a": 8.029, "b": 10.722, "c": 8.041}, "sites": [["Th", "8d", 0.262, 0.1471, -0.0129], ["Se", "4c", 0, 0.7496, 0.25], ["Se", "8d", 0.11, 0.1021, 0.3596], ["Se", "8d", 0.1325, 0.3927, 0.1162]], "relaxed_in": "r²SCAN", "starting_structure": "a measured one from the Crystallography Open Database"}, "notes_on_the_results": {"notes": ["Band gap in TASK, by VASP, on the structure that r²SCAN gave: 1.22 eV, indirect, from a point near k = (0.43, 0.5, 0.08) to the zone-boundary point k = (0.5, 0, 0). The least direct gap is 1.25 eV, at a point near k = (0.49, 0.02, 0.02). Here k is in the reciprocal axes of the conventional cell.", "Band gap in r²SCAN itself, by our DFT code in the ground state: 1.04 eV, indirect, from a point near k = (0.43, 0.49, 0.08) to a point near k = (0.43, 0, 0.08)."]}, "run_times": {"this_calculation": ["VASP, TASK ground state and band-edge search (28 atoms, 3×3×3 k-mesh): 53 min on 16 vCPUs (Intel Xeon)."]}}